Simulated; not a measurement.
{"formula": "BaBiAtO6", "space_group": "P312", "property": "refractive index and optical absorption", "method": {"name": "r²SCAN with spin–orbit coupling, by independent particles, with the shift that would give HSE06's gap without the coupling, and without excitons, local fields or phonons", "program": "dft", "known_error": "In our tests it missed 15 measured gaps of compounds of Tl, Pb or Bi by 0.4 eV on average, mostly too low, and eight refractive indices were 4% too high."}, "notes": ["Each transition is smeared by 0.1 eV, which limits how well an onset is placed.", "The onsets share the error of HSE06's gap. In our tests on 150 semiconductors to which it gave 1 to 4 eV, HSE06 missed the measured gap by 0.3 eV on average, and was up to about 1 eV too narrow in ionic ones.", "The remaining notes are on the crystal's structure and ground state.", "Nearly all the compounds of At from which the hull is built are copies of like elements' compounds, so a missing competing phase is likelier than usual.", "Spin–orbit coupling, left out unless a result names it, is strong in At. In our r²SCAN tests it raised four astatides' formation energies by 0.2 eV per At atom, lowered KAtF₄'s by as much, and narrowed the astatides' gaps by up to 0.9 eV."], "structure": {"cell": {"a": 5.74, "c": 5.669}, "sites": [["Ba", "1a", 0, 0, 0], ["Bi", "1d", "1/3", "2/3", 0.5], ["At", "1f", "2/3", "1/3", 0.5], ["O", "6l", 0.007, 0.3841, 0.7067]], "relaxed_in": "r²SCAN", "starting_structure": "a guess, made by putting other elements into another crystal's structure, with its cell estimated from like compounds, by learned potentials and a fit to DFT's volumes"}, "values": {"refractive_index_at_long_wavelengths": 2.17, "electronic_permittivity": 4.7, "refractive_index_at_589_nm": 2.31, "refractive_index_at_589_nm_by_polarisation": {"across c": 2.38, "along c": 2.16}, "birefringence_at_long_wavelengths": 0.172, "birefringence_at_589_nm": 0.225, "abbe_number": 8.5, "onset_of_direct_absorption_at_1_per_μm_eV": 2.97, "onset_above_band_gap_eV": 0.05, "onset_of_direct_absorption_at_10_per_μm_eV": 3.1, "direct_absorption_at_589_nm_per_μm": 0, "efficiency_of_an_ideal_solar_cell_0.5_μm_thick_by_direct_absorption_percent": 4.8}, "ground_state": {"method": "r²SCAN", "program": "dft", "energy_above_hull_meV_per_atom": 32, "magnetic_order": "none"}, "notes_on_the_results": {"notes": ["Every transition is moved up by 0.78 eV, which without the coupling would make the least direct gap 3.17 eV, as in HSE06. The coupling narrows r²SCAN's least direct gap by 0.19 eV, to 2.20 eV, which the shift makes 2.97 eV. It leaves r²SCAN's band gap as it is, so the band gap is taken as the 2.92 eV in HSE06.", "The polarisations' onsets lie close together: their spread, from where one reaches 1 per μm to where all do, is 0.07 eV.", "Up to 10 eV, the mean ε₂, smoothed by 0.1 eV, has peaks of 4.2 at 3.3 eV, 5.0 at 5.0 eV, 5.0 at 5.6 eV and 6.2 at 7.5 eV.", "Sunlight (AM1.5G) offers 2.3 mA/cm² above the band gap of 2.92 eV, of which a film 500 nm thick on a mirror, with no reflection at its front, absorbs 2.0. With only the radiative loss of a perfect absorber with that gap, a film's efficiency would be 4.8%.", "Without the coupling, by the same functional and shift, absorption would reach 1 per μm at 3.17 eV, which is 0.25 eV above its band gap of 2.92 eV; the index at 589 nm would be 2.22; the Abbe number would be 11.5; a film's efficiency would be 2.1%.", "HSE06's own gap with the coupling is 2.81 eV, where this spectrum takes 2.92.", "The remaining notes are on the crystal's structure and ground state.", "Without spin–orbit coupling, a wide gap in r²SCAN of an oxide of Bi is typically within about 10% of the measured edge of absorption."]}, "run_times": {"this_property": ["HSE06 single point with band energies (9 atoms, 4×4×4 k-mesh, bands at 2 k-points): 40 s on 16 vCPUs (Intel Xeon).", "r²SCAN+SOC single point with band energies (9 atoms, 4×4×4 k-mesh, with a search for the band edges over many further k-points): 44 s on 16 vCPUs (AMD EPYC).", "r²SCAN+SOC single point with independent-particle optics (9 atoms, 150 k-points, 9,600-point k-mesh for the optics, 76 empty bands): 25 min on 32 vCPUs (Intel Xeon).", "r²SCAN single point with independent-particle optics (9 atoms, 150 k-points, 9,600-point k-mesh for the optics, 38 empty bands): 6.0 min on 16 vCPUs (Intel Xeon).", "r²SCAN single point with independent-particle optics (9 atoms, 5×5×5 k-mesh, 38 empty bands, k·p interpolation between the k-points): 12 min on 4 vCPUs (Intel Xeon).", "Together these used 16 vCPU-hours."]}}